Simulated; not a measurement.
{"formula": "TiV3", "space_group": "Cmcm", "property": "magnetic ordering temperature, exchange couplings and magnons", "method": {"name": "r²SCAN linear response, with a classical Monte Carlo", "program": "The DFT code and UppASD 6.0.2"}, "notes": ["The spins are turned slightly, with all the electrons free to relax, and the energy is mapped on E = −Σ J e·e over pairs of unit vectors, so a positive J favours parallel spins.", "The model leaves out anisotropy, which can hold a collinear order against a small gain.", "The Curie–Weiss temperature is much rougher than an ordering temperature, and can have the wrong sign where couplings compete.", "A coupling's neighbours are the number of such pairs that an atom of its first site has, on average.", "An element's sites are numbered as they come in the structure.", "The remaining notes are on the crystal's structure and ground state.", "r²SCAN can give a metal moments that are too large, or that the real one lacks, and can choose the wrong order.", "r²SCAN's large moments on V made several metals' volumes over 5% too large in our tests."], "caution": "The crystal's structure or ground state is in some doubt; see the notes after the results.", "values": {"curie_temperature_K": null, "mean_field_temperature_K": null, "curie_weiss_temperature_K": -659, "model_keeps_the_order": false, "magnon_bandwidth_meV": null, "mean_spins_with_what_they_induce_μB": {"V1": 0.74, "V2": 2.11}, "chief_couplings": [{"pair": "V1–V2", "distance_Å": 2.62, "neighbours": 4, "spins": "75% opposed", "J_meV": {"from": -35.3, "to": -13.5}}, {"pair": "V1–V2", "distance_Å": 2.66, "neighbours": 1, "spins": "opposed", "J_meV": -25.0}, {"pair": "V1–V2", "distance_Å": 2.66, "neighbours": 0.5, "spins": "parallel", "J_meV": -15.6}, {"pair": "V1–V2", "distance_Å": 2.66, "neighbours": 0.5, "spins": "opposed", "J_meV": 4.3}, {"pair": "V1–V2", "distance_Å": 2.74, "neighbours": 2, "spins": "75% opposed", "J_meV": {"from": -28.8, "to": -19.7}}, {"pair": "V2–V2", "distance_Å": 2.96, "neighbours": 0.5, "spins": "opposed", "J_meV": -74.9}, {"pair": "V2–V2", "distance_Å": 2.96, "neighbours": 0.5, "spins": "parallel", "J_meV": -25.8}, {"pair": "V2–V2", "distance_Å": 3.06, "neighbours": 1, "spins": "opposed", "J_meV": -56.4}, {"pair": "V2–V2", "distance_Å": 3.06, "neighbours": 1, "spins": "parallel", "J_meV": -22.9}, {"pair": "V2–V2", "distance_Å": 3.12, "neighbours": 1, "spins": "opposed", "J_meV": -46.8}, {"pair": "V2–V2", "distance_Å": 3.12, "neighbours": 1, "spins": "parallel", "J_meV": -23.4}, {"pair": "V2–V2", "distance_Å": 3.26, "neighbours": 1, "spins": "half opposed", "J_meV": -30.5}]}, "structure": {"cell": {"a": 6.215, "b": 8.819, "c": 4.325}, "sites": [["Ti", "4c", 0, 0.1286, 0.25], ["V", "4c", 0, 0.6273, 0.25], ["V", "8g", 0.2379, 0.3769, 0.25]], "relaxed_in": "r²SCAN", "starting_structure": "a calculated one from the Alexandria database"}, "ground_state": {"method": "r²SCAN", "program": "dft", "energy_above_hull_meV_per_atom": null, "magnetic_order": "ferrimagnetic"}, "notes_on_the_results": {"notes": ["In this calculation it is a metal. The moment on Ti (0.50 μB) counts as induced, and not as a spin. Induced moments are by Hirshfeld's partitioning.", "All of one atom's couplings add up to: V1 +77.2, V2 +153 meV. In such a sum each counts as positive where it favours this order. The model fades them out between 12 and 24 Å, and each sum is of the faded ones, though the chief couplings are given whole. Couplings that aren't listed change these sums markedly. Pairs that the crystal's symmetry relates have different couplings in this order, which no Heisenberg model on a rigid lattice would give. One cause may be that the order strains the cell, so that the pairs' lengths differ from those listed by up to 0.06 Å. The couplings are therefore averaged, and then add up to: V1 +65.2, V2 +61.4 meV. In the model, parallel spins lie 126 meV per spin above this order, with the structure held.", "Cooled in UppASD, the model ends in a spiral or canted state, 51 meV per spin below this order. That gain is 61.8% of the cooled state's energy. In that state the V2–V2 pairs at 3.06 Å that are parallel in this order have a mean cosine of −0.87, and the V2–V2 pairs at 3.12 Å that are parallel in this order have a mean cosine of −0.78. That is for the averaged couplings. With those that were calculated, a small turn lowers this order's energy markedly, so a canted state or another order may lie lower.", "In a classical Monte Carlo (UppASD) the cooled state orders at 442 K, against 831 K in mean field. Since that state isn't the collinear order that was calculated, neither of its temperatures is given as a value. Couplings from small turns may not hold so far from the calculated order, so they suggest only that turning some spins would lower it. Pairs with the small moments of V1 carry 40% of the couplings. Such moments change their size as they turn, which the model leaves out, so the temperatures are rough. In a ferrimagnet the Curie–Weiss temperature describes only the susceptibility far above the transition, and says little about the transition itself.", "The response is on a k-mesh of 720 points, with a smearing of 0.1 eV.", "A metal's distant couplings converge slowly. In our test on 142 metals of up to 16 atoms, by the force theorem, a k-mesh 1.5 times as fine, with the couplings faded out by 36 Å, changed the mean-field temperature by a median 1%. It changed those stiffnesses and magnon speeds that we would give as values by a median 3%, and one in ten by over 14%, and it reversed the order's stability against small turns in 9 of the metals.", "The remaining notes are on the crystal's structure and ground state.", "The energy above the hull isn't given, since it didn't pass our checks.", "In its magnetic order, a distortion strains the crystal by up to 0.4% and shifts atoms by up to 0.07 Å, which is averaged out in the structure that is given."]}, "run_times": {"this_property": ["r²SCAN single point (8 atoms, 120 k-points, spin-polarised, light settings): 18 s on 4 vCPUs (Intel Xeon).", "r²SCAN single point with exchange couplings (8 atoms, 720 k-points, spin-polarised): 21 min on 16 vCPUs (Intel Xeon).", "UppASD, classical Heisenberg Monte Carlo temperature scan with the model's ground state (6 spins and 8,720 couplings per cell, supercells of some thousands of spins): 13 min on 4 vCPUs (AMD EPYC).", "Together these used 6.4 vCPU-hours."]}}